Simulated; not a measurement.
{"formula": "BaHgSe2", "space_group": "Pmc2_1", "property": "relaxed structure and ground state", "method": {"name": "r²SCAN-L", "program": "VASP 6.6.1", "in_general": "The crystal is relaxed with density functional theory in VASP, a plane-wave PAW code, using r²SCAN-L, a meta-GGA functional that takes the density's Laplacian in place of the orbitals' kinetic energy, with spin. DFT starts from a learned potential's guess (PET-MAD or PET-OMat) where that lies near the starting structure, and from the starting structure too where the guess goes far. A few collinear magnetic orders are tried wherever a moment survives, and the relaxation keeps the starting symmetry unless such an order lowers it. All this is at 0 K, for perfectly ordered crystals, without zero-point energy, spin–orbit coupling, a Hubbard U or long-range dispersion forces. VASP gives the energies, forces and stresses, and our own optimiser moves the atoms and the cell, with the stress corrected for the finite cutoff. With moments it converges badly in VASP at these settings. In our tests on 16 small magnets a tenth of its runs failed, and only four crystals had a result after four or more hours on 16 CPUs. Four elements that it doesn't take here converged in it to energies that seem too low by over 0.1 eV per atom, and a compound could do the same.", "caveats": ["In our tests this functional took one or more elements, which it isn't run on, to energies that seem too low by over 0.1 eV per atom. A compound could do the same."]}, "values": {"volume_Å3_per_atom": 31.76, "density_g_per_cm3": 6.48, "formation_energy_eV_per_atom": -1.291, "band_gap_eV": 1.04, "least_direct_gap_eV": 1.08, "magnetic_order": "none"}, "structure": {"cell": {"a": 4.41, "b": 15.021, "c": 7.672}, "sites": [["Ba", "2a", 0, 0.1009, 0], ["Ba", "2a", 0, 0.3909, 0.3217], ["Hg", "2b", 0.5, 0.1436, 0.5059], ["Hg", "2b", 0.5, 0.3525, 0.8407], ["Se", "2a", 0, 0.227, 0.6228], ["Se", "2b", 0.5, 0.016, 0.2751], ["Se", "2b", 0.5, 0.2603, 0.1122], ["Se", "2b", 0.5, 0.4708, 0.611]], "relaxed_in": "r²SCAN-L", "starting_structure": "a measured one from the Crystallography Open Database", "before_relaxation": {"space_group": "Pmc2_1", "cell": {"a": 4.358, "b": 14.881, "c": 7.59}, "sites": [["Ba", "2a", 0, 0.1017, 0], ["Ba", "2a", 0, 0.3917, 0.322], ["Hg", "2b", 0.5, 0.1423, 0.5058], ["Hg", "2b", 0.5, 0.3504, 0.8371], ["Se", "2a", 0, 0.2247, 0.6183], ["Se", "2b", 0.5, 0.0166, 0.2766], ["Se", "2b", 0.5, 0.2608, 0.1106], ["Se", "2b", 0.5, 0.4703, 0.612]]}}, "measured": ["Measured at 153 K: a = 4.358 Å, b = 14.881 Å and c = 7.590 Å (Li et al., Journal of the American Chemical Society, 2016; COD 4125072). The relaxed volume is 3.2% larger. In the measured cell, the relaxed fractional coordinates put every atom within 0.05 Å of its measured place."], "notes_on_the_results": {"notes": ["Relaxed BaHgSe₂: space group Pmc2_1, 16 atoms in the primitive cell, 31.76 Å³ per atom, 6.48 g/cm³", "Neighbours: Ba1 has 7 Se at 3.30 to 3.46 Å. Ba2 has 7 Se at 3.35 to 3.43 Å. Hg1 has 4 Se (1 at 2.61, 2 at 2.69 and 1 at 3.16 Å) [HgSe₄, with angles of 83, 98, 110 and 125°; 1 more Se at 3.49 Å]. Hg2 has 5 Se (2 at 2.50, 2 at 3.35 and 1 at 3.37 Å, the nearest two 168° apart). Se1 has 4 Hg (2 at 2.69 and 2 at 3.35 Å, the nearest two 110° apart) and 2 Ba at 3.38 and 3.46 Å. Se2 and Se4 have 2 Hg (1 at 2.50 to 2.61 and 1 at 3.16 to 3.37 Å) and 4 Ba at 3.30 to 3.43 Å. Se3 has 1 Hg at 2.50 Å and 4 Ba (2 at 3.36 and 2 at 3.37 Å).", "Formation energy: −1.291 eV per atom, from bcc Ba (space group Im-3m), fcc Hg (space group Fm-3m, not its usual form) and trigonal Se (space group P3_121).", "Magnetism: no moments survive from a start with parallel spins.", "Band gap (r²SCAN-L): 1.04 eV, indirect, from a point near k = (0.06, 0, 0) to the zone-boundary point k = (0, 0.5, 0). At their nearest, the two edges' k-points lie 0.22 Å⁻¹ apart. The least direct gap is 1.08 eV, at the zone-boundary point k = (0, 0.5, 0). Here k is in the reciprocal axes of the conventional cell."]}, "run_times": {"this_calculation": ["VASP, r²SCAN-L single point (16 atoms, 12 k-points, spin-polarised, light settings): 6.9 min on 4 vCPUs (Intel Xeon).", "VASP, r²SCAN-L single point (16 atoms, 48 k-points): 13 min on 16 vCPUs (AMD EPYC).", "The learned potential PET-OMat, finite-difference Hessian to precondition DFT's relaxation (16 atoms): 10 s on 4 vCPUs (AMD EPYC).", "VASP, r²SCAN-L relaxation (16 atoms, 12 k-points, 3 steps): 11 min on 16 vCPUs (AMD EPYC).", "VASP, r²SCAN-L single point with band energies (16 atoms, 24 k-points, bands at 38 k-points): 10 min on 16 vCPUs (AMD EPYC).", "Together these used 9.7 vCPU-hours."]}}